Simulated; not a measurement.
{"formula": "Sc3MgAl", "space_group": "Cmcm", "property": "relaxed structure and formation energy", "method": {"name": "r²SCAN", "program": "dft", "known_error": "On alloys and other crystals with few anions or none in our tests, it missed measured formation enthalpies by 0.05 eV per atom and volumes by 1.5% on average. Its competing phases and elements may have used any of our builds. Put on one zero, their energies agreed within 0.13 meV per atom in nine of ten, but about one magnetic run in fifty ended in another state."}, "notes": ["A learned potential took the relaxation's first steps, and DFT finished it. No distortion of lower symmetry was looked for, except any that an order of spins or orbitals brings, so the crystal may be unstable against one.", "The hull is built from a list of measured and predicted phases of these elements, in the same method. Most of those were relaxed by a learned potential and then loosely by DFT, which in a few left the potential's cell as it was.", "In our tests the cohesive energies of 22 transition metals missed by 0.4 eV per atom on average, and a compound carries its elements' errors in proportion.", "The states at the Fermi level are averaged over about 0.1 eV.", "A label such as Sc1 counts that element's sites, in the structure's order.", "The formation energy is relative to hcp Sc (ferromagnetic in r²SCAN, unlike the real metal; the moments lower that metal by about 40 meV per Sc atom), hcp Mg and fcc Al.", "Our list of phases has no other structure of this formula, so none was compared.", "r²SCAN can give a metal moments that are too large, or that the real one lacks, and can choose the wrong order."], "values": {"formation_energy_eV_per_atom": -0.23, "energy_above_hull_meV_per_atom": 16, "cohesive_energy_eV_per_atom": 3.71, "band_gap_eV": 0.0, "states_at_fermi_level_per_eV_per_atom": 0.68, "unenhanced_sommerfeld_coefficient_mJ_per_K2_per_mol_of_atoms": 1.61, "density_g_per_cm3": 2.83, "volume_Å3_per_atom": 21.82, "magnetic_order": "ferrimagnetic", "kind_of_order_is_decided_in_this_method": true, "net_moment_μB_per_formula_unit": 0.97, "dimensions_of_bonding": 3, "is_polar": false, "nearest_neighbours_Å": {"Sc–Al": 2.99, "Sc–Mg": 3.01}, "neighbours": {"Sc1": "2 Mg at 3.02 Å, 2 Al at 3.04 Å and 9 Sc at 3.21 to 3.59 Å", "Sc2": "4 Al at 2.99 Å, 4 Mg at 3.01 Å and 6 Sc (4 at 3.43 and 2 at 3.59 Å)", "Sc3": "2 Mg at 3.02 Å, 2 Al at 3.03 Å and 9 Sc (4 at 3.22, 4 at 3.43 and 1 at 3.59 Å)", "Mg": "8 Sc (4 at 3.01 and 4 at 3.02 Å) and 4 Al at 3.43 Å", "Al": "8 Sc (4 at 2.99, 2 at 3.03 and 2 at 3.04 Å) and 4 Mg at 3.43 Å"}, "lowest_mixture_of_other_formulas": [{"formula": "Sc3Al", "space_group": "P6_3/mmc", "share_of_atoms": 0.4, "formation_energy_eV_per_atom": -0.295, "structure_is_from": "the Materials Project"}, {"formula": "Sc2MgAl", "space_group": "Fm-3m", "share_of_atoms": 0.4, "formation_energy_eV_per_atom": -0.3, "structure_is_from": "the Materials Project"}, {"formula": "ScMg", "space_group": "Pm-3m", "share_of_atoms": 0.2, "formation_energy_eV_per_atom": -0.039, "structure_is_from": "the Materials Project"}], "energy_above_that_mixture_meV_per_atom": 16}, "structure": {"cell": {"a": 4.846, "b": 18.582, "c": 4.846}, "sites": [["Sc", "4c", 0, 0.0567, 0.25], ["Sc", "4c", 0, 0.2499, 0.25], ["Sc", "4c", 0, 0.4429, 0.25], ["Mg", "4c", 0, 0.6538, 0.25], ["Al", "4c", 0, 0.8447, 0.25]], "relaxed_in": "r²SCAN", "before_relaxation": {"source": "a calculated one from the Alexandria database", "space_group": "Cmcm", "cell": {"a": 4.787, "b": 18.998, "c": 4.783}, "sites": [["Sc", "4c", 0, 0.0583, 0.25], ["Sc", "4c", 0, 0.2501, 0.25], ["Sc", "4c", 0, 0.4425, 0.25], ["Mg", "4c", 0, 0.6542, 0.25], ["Al", "4c", 0, 0.8436, 0.25]]}}, "notes_on_the_results": {"notes": ["The relaxed crystal is itself among the listed phases, one from Alexandria."]}, "run_times": {"relaxation_and_ground_state": ["The learned potential PET-MAD, first guess at the structure, which DFT may not use (10 atoms): 13 s on 4 vCPUs (AMD EPYC).", "r²SCAN single point, 14 runs (10 atoms): from 12 s (200 k-points, light settings) to 49 s (200 k-points, spin-polarised, light settings) on 4 vCPUs (AMD EPYC), summing to 7.1 min.", "r²SCAN single point, 25 runs (spin-polarised): from 10 s (20 atoms, 100 k-points, light settings) to 41 s (20 atoms, 96 k-points, light settings) on 16 vCPUs (AMD EPYC), summing to 7.7 min.", "r²SCAN relaxation (10 atoms, 160 k-points, spin-polarised, 5 steps): 20 s on 16 vCPUs (AMD EPYC).", "r²SCAN single point, 5 runs (10 atoms, 200 k-points, spin-polarised, light settings): 55 s to 2.1 min each on 4 vCPUs (AMD EPYC), summing to 7.7 min.", "r²SCAN single point with band energies (10 atoms, 400 k-points, bands at 202 k-points, spin-polarised): 23 s on 16 vCPUs (AMD EPYC).", "Together these used 3.2 vCPU-hours."]}}